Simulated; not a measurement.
{"formula": "C9H8MnO6", "space_group": "P2_1", "property": "surface energy and band edges", "of": {"face": "(0 1 1)", "terminations": ["half a plane of H, with H at 0.82 Å beneath it as cut", "half a plane of H, with H at 0.44 Å beneath it as cut"]}, "method": {"name": "r²SCAN+rVV10 on a slab", "program": "dft"}, "notes": ["The cut leaves half of one plane on each side, and a face that ends in a whole plane can have very different values.", "The slab's two sides differ, so its energy and stress are their means, and any pair of numbers is in the order of the terminations.", "The slab is bare and stoichiometric. A learned potential (PET-OMat) chose its cut.", "The remaining notes are on the crystal's structure and ground state.", "Without a U, the gap in r²SCAN+rVV10 of a compound with moments on an open d shell can be several times too narrow.", "r²SCAN+rVV10 can choose the wrong magnetic order, or give one to a crystal that really has none."], "caution": "Some of these results are doubtful; see the notes after them.", "values": {"mean_surface_energy_J_per_m2": null, "ionisation_energy_eV": null, "electron_affinity_eV": null}, "structure": {"cell": {"a": 5.068, "b": 9.323, "c": 9.577, "beta": 87.67}, "sites": [["Mn", "2a", 0.2191, 0.0066, 0.4474], ["H", "2a", 0.0286, 0.7923, 0.6107], ["H", "2a", 0.1215, 0.6836, 0.033], ["H", "2a", 0.2197, 0.3625, 0.4519], ["H", "2a", 0.1715, 0.6187, 0.2742], ["H", "2a", 0.1629, 0.2213, 0.1626], ["H", "2a", 0.4061, 0.7127, 0.1648], ["H", "2a", 0.4367, 0.0571, 0.0643], ["H", "2a", 0.4879, 0.9081, 0.8493], ["C", "2a", 0.0219, 0.2692, 0.9603], ["C", "2a", 0.0423, 0.3576, 0.8428], ["C", "2a", 0.1856, 0.2894, 0.0713], ["C", "2a", 0.239, 0.4644, 0.8343], ["C", "2a", 0.2863, 0.5657, 0.7151], ["C", "2a", 0.289, 0.7169, 0.2632], ["C", "2a", 0.3819, 0.3935, 0.0647], ["C", "2a", 0.4089, 0.4771, 0.9455], ["C", "2a", 0.4852, 0.7247, 0.3778], ["O", "2a", 0.046, 0.385, 0.4151], ["O", "2a", 0.095, 0.6051, 0.6415], ["O", "2a", 0.1204, 0.8403, 0.2668], ["O", "2a", 0.3633, 0.1188, 0.6165], ["O", "2a", 0.5167, 0.6127, 0.6943], ["O", "2a", 0.5077, 0.3344, 0.5453]], "relaxed_in": "r²SCAN+rVV10", "starting_structure": "a measured one from the Crystallography Open Database", "slab": {"atoms": 288, "thickness_A": 20.0, "surface_cell": {"a": 10.14, "b": 13.37, "gamma": 91.7}}}, "ground_state": {"method": "r²SCAN+rVV10", "program": "dft", "energy_above_hull_meV_per_atom": 181, "magnetic_order": "antiferromagnetic"}, "notes_on_the_results": {"notes": ["As cut, the slab has an electric field inside, from a polar cut or from charge that passes between its sides, and it wasn't relaxed. Another termination of this face needn't have one. Such a field tilts a slab's levels, and makes its energy depend on its thickness. So its figures are unreliable, and none is given as a value.", "The cut breaks 1.5 Mn–O (2.08 Å) bonds per nm², besides 1.5 H···O (1.80 Å) hydrogen bonds, for the two new faces together.", "The remaining notes are on the crystal's structure and ground state.", "Its volume ends 8% smaller than in the measured structure from which it began. The calculation leaves out thermal and zero-point expansion."], "on_the_method": {"known_error": "None applies, since it gives no value."}}, "run_times": {"this_property": ["The learned potential PET-OMat, first guess at the structure, which DFT may not use (96 atoms): 43 s on 4 vCPUs (AMD EPYC).", "The learned potential PET-OMat, screening and relaxations of candidate slabs, 6 runs: from 9 s (at most 96 atoms) to 18 min (at most 200 atoms, 5 faces) on 16 vCPUs (AMD EPYC), summing to 41 min.", "r²SCAN+rVV10 relaxation in a fixed cell, 2 runs (4 k-points, spin-polarised, cell with vacuum, 10 steps): 2.4 min (192 atoms) and 4.8 min (288 atoms) on 16 vCPUs (AMD EPYC).", "r²SCAN+rVV10 single point, 8 runs (spin-polarised): from 24 s (96 atoms, 16 k-points) to 4.0 min (288 atoms, 6 k-points, cell with vacuum) on 16 vCPUs (AMD EPYC), summing to 13 min.", "r²SCAN+rVV10 single point with band energies, 2 runs (spin-polarised): 15 s (96 atoms, 8 k-points, bands at 1 k-point) and 7.0 min (288 atoms, 6 k-points, bands at 12 k-points, cell with vacuum) on 16 vCPUs (AMD EPYC).", "HSE06 single point with band energies (96 atoms, 8 k-points, bands at 1 k-point, spin-polarised): 2.0 min on 32 vCPUs (AMD EPYC).", "HSE06 single point (192 atoms, 4 k-points, spin-polarised, cell with vacuum): 11 min on 16 vCPUs (AMD EPYC).", "Together these used 22 vCPU-hours.", "These runs were for 3 cuts of its faces together."]}}